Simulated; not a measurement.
{"formula": "Cs5S2F", "space_group": "C2/c", "property": "effective masses", "method": {"name": "r²SCAN+rVV10 without spin–orbit coupling or phonons, as the bare bands' conductivity masses, averaged over each edge's carriers at 300 K", "program": "The DFT code and BoltzTraP2 26.3.1", "known_error": "We have no test on bands as narrow as its holes', whose masses depend strongly on the functional, and whose real carriers often hop as small polarons, while in our tests the electrons' masses of 12 semiconductors were 8% off HSE06's."}, "notes": ["A carrier's mass is the harmonic mean over directions.", "The distance to the next band is the least at one k-point, among the states within 0.1 eV of the edge.", "The remaining notes are on the crystal's structure and ground state.", "The gap in r²SCAN+rVV10 is typically 20 to 30% too narrow, by our tests."], "structure": {"cell": {"a": 17.999, "b": 8.202, "c": 7.936, "beta": 92.74}, "sites": [["Cs", "4e", 0, 0.0276, 0.25], ["Cs", "8f", 0.091, 0.3529, 0.9631], ["Cs", "8f", 0.2284, 0.0447, 0.2937], ["S", "8f", 0.106, 0.2457, 0.5364], ["F", "4c", 0.25, 0.25, 0]], "relaxed_in": "r²SCAN+rVV10", "starting_structure": "a calculated one from the Alexandria database"}, "values": {"electron_mass_mₑ": 0.37, "electron_masses_by_direction_mₑ": {"at 9° from c": 0.31, "along b": 0.4, "at 9° from the normal to the bc plane": 0.42}, "electron_density_of_states_mass_mₑ": 0.37, "effective_density_of_conduction_states_at_300_K_per_cm3": 5.6e+18, "conduction_bottom_at": "Γ", "distance_to_the_next_conduction_band_eV": 0.5, "hole_mass_mₑ": 6.9, "hole_masses_by_direction_mₑ": {"at 10° from the normal to the ab plane": 3.7, "along b": 12, "at 10° from a": 12}, "hole_density_of_states_mass_mₑ": 6.8, "effective_density_of_valence_states_at_300_K_per_cm3": 4.5e+20, "valence_top_at": "Γ", "distance_to_the_next_valence_band_eV": 0.0}, "ground_state": {"method": "r²SCAN+rVV10", "program": "dft", "energy_above_hull_meV_per_atom": 11, "magnetic_order": "none"}, "run_times": {"this_property": ["r²SCAN+rVV10 single point with band energies, 6 runs (16 atoms, 18 k-points): from 12 s (bands at 30 k-points) to 42 s (bands at 320 k-points) on 16 vCPUs (Intel Xeon), summing to 2.5 min.", "BoltzTraP2, band interpolation and Boltzmann transport (16 atoms, 12 bands, 420 irreducible k-points): 11 s on 4 vCPUs (AMD EPYC).", "Together these used 40 vCPU-minutes."]}}